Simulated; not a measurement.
{"formula": "Lu5NiPb3", "space_group": "P6_3/mcm", "property": "orbital make-up of the electronic states", "method": {"name": "r²SCAN, with Löwdin's projections of the states", "program": "our DFT code", "known_error": "In our tests on 61 crystals, our DFT code and VASP agreed within 0.05 eV on a centre and 1 point on a share nine times in ten, but another choice of orbitals often changes a share by 10 to 60% of itself, and typically moves a centre by 0.1 eV, or by 0.3 for an early metal's d and 0.7 for a metal's p."}, "notes": ["Our DFT code projects the states on free atoms' orbitals, made orthogonal by Löwdin's method, and our own script averages over energy, so counts and shares are approximate.", "A shell's centre is the mean energy of the middle 80% of its filled states, over all its element's atoms, and its marks are the means around their 10% and 90% points. Its count includes its share of the bonds, so a formally empty shell has one too.", "Energies are from the Fermi level, and states are counted down to −12 eV, or −17 for Lu 5d, Pb 6s and Pb 6p. A shell may have gaps between its marks, so its centre is a mean and needn't be a level. Weight in a distant band can pull a mark far out, and the centre too.", "Densities of states are of both spins, and are converged to about 5%, except beside narrow peaks and in dips. Those at the Fermi level are averaged over about 0.1 eV, so beside a steep edge they take in its tail.", "The rest of the states lies in shells that aren't named, such as most elements' outer s, or in no orbital, as between the atoms. Most metals' empty p shells aren't projected on, so their neighbours' counts and shares take in part of that weight.", "The d shell of Lu is wide enough to take in part of the neighbours' states, so its weight in the filled states and at the Fermi level can be too high.", "r²SCAN puts Lu's filled 4f levels too high, so their centre is too shallow.", "These states are calculated without spin–orbit coupling, which would split Lu 4f and Pb 6p."], "values": {"filled_shells": {"Lu 5d": {"electrons_per_atom": 2.1, "centre_eV": -2.29, "lower_mark_eV": -6.9, "upper_mark_eV": -0.4}, "Lu 4f": {"electrons_per_atom": 14.0, "centre_eV": -5.46, "lower_mark_eV": -5.7, "upper_mark_eV": -5.3}, "Ni 3d": {"electrons_per_atom": 8.9, "centre_eV": -2.15, "lower_mark_eV": -2.7, "upper_mark_eV": -1.2}, "Pb 6s": {"electrons_per_atom": 1.4, "centre_eV": -9.2, "lower_mark_eV": -10.0, "upper_mark_eV": -6.5}, "Pb 6p": {"electrons_per_atom": 3.1, "centre_eV": -2.48, "lower_mark_eV": -4.5, "upper_mark_eV": -0.9}}, "states_at_the_fermi_level_per_eV_per_atom": 0.65, "mean_states_per_eV_per_atom_in_ranges_from_the_fermi_level": {"−1.5 to 0 eV": 0.54, "−0.3 to 0 eV": 0.38, "0 to 0.3 eV": 0.65, "0 to 1.5 eV": 0.75}, "shares_at_the_fermi_level_percent": {"Lu 5d": 72, "Pb 6p": 10, "Ni 3d": 6, "Pb 6s": 1, "the rest": 10}, "states_at_the_fermi_level_per_eV_per_atom_of_its_element": {"Lu 5d": 0.85, "Lu 4f": 0.002, "Ni 3d": 0.38, "Pb 6s": 0.021, "Pb 6p": 0.2}}, "structure": {"cell": {"a": 8.919, "c": 6.533}, "sites": [["Lu", "4d", "1/3", "2/3", 0], ["Lu", "6g", 0.2364, 0, 0.25], ["Ni", "2b", 0, 0, 0], ["Pb", "6g", 0.6001, 0, 0.25]], "relaxed_in": "r²SCAN", "starting_structure": "a calculated one from the Materials Project"}, "ground_state": {"method": "r²SCAN", "program": "our DFT code", "energy_above_hull_meV_per_atom": 12, "magnetic_order": "none"}, "notes_on_the_results": {"notes": ["Within 1.5 eV of the Fermi level the density of states, per eV and atom and averaged over about 0.1 eV, is highest (0.97) at +0.80 eV. It stays above half of that from −0.08 to +1.43 eV. Within 1.5 eV of the Fermi level it is lowest (0.29) at −0.20 eV."]}, "run_times": {"this_property": ["Our DFT code, r²SCAN single point with density of states (18 atoms, 150 k-points, 810-point k-mesh for the density of states): 97 s on 16 vCPUs (Intel Xeon)."]}}